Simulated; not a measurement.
{"formula": "In2AlCrTe6", "space_group": "C2/c", "property": "electric field gradients and quadrupole couplings", "method": {"name": "r²SCAN+rVV10", "program": "dft", "known_error": "In our tests on 74 crystals, none a known magnet or with a U, 83 quadrupole couplings lay typically 10% from the measured ones, but small ones can be far off, and in four salts with nearly degenerate d orbitals Fe's Mössbauer splittings were mostly 1.6 to 3 times too large."}, "notes": ["The gradients are for atoms at rest. Vzz is the tensor's principal value of largest size. A coupling is the size of eQVzz/h, for the isotope's tabulated quadrupole moment Q (Stone, IAEA, INDC(NDS)-0833, 2021). A site's number counts its element's sites in the structure's order.", "Spin–orbit coupling is left out, which can move the gradients at and beside In and Te. In our tests it moved some heavy elements' by next to nothing, and Bi's in Bi₂Se₃ by over half.", "The gradients are those of the magnetic state, whose order, uneven filling of the orbitals or slight distortion can give a site a gradient or an asymmetry that the structure's symmetry forbids. Where it makes a site's atoms differ, the largest is given. An NQR line leaves out the hyperfine field of that order, which would split it.", "The remaining notes are on the crystal's structure and ground state.", "r²SCAN+rVV10 can choose the wrong magnetic order, or give one to a crystal that really has none."], "caution": "Some of these results are doubtful; see the notes after them.", "structure": {"cell": {"a": 13.636, "b": 12.522, "c": 7.263, "beta": 99.56}, "sites": [["In", "8f", 0.1761, 0.095, 0.2822], ["Al", "4e", 0, 0.7468, 0.25], ["Cr", "4e", 0, 0.4167, 0.25], ["Te", "8f", 0.1071, 0.4185, 0.6125], ["Te", "8f", 0.1221, 0.2816, 0.0869], ["Te", "8f", 0.1312, 0.1071, 0.6389]], "relaxed_in": "r²SCAN+rVV10", "starting_structure": "a calculated one from the Alexandria database"}, "values": {"sites": {"In": {"Vzz_1e21_V_per_m2": 8.38, "asymmetry": 0.67, "isotope": "115In", "quadrupole_coupling_size_MHz": 156, "highest_NQR_line_MHz": 25.1}, "Al": {"Vzz_1e21_V_per_m2": -1.29, "asymmetry": 0.02, "Vzz_axis": "towards a neighbouring Te", "isotope": "27Al", "quadrupole_coupling_size_MHz": 4.57, "highest_NQR_line_MHz": 1.37}, "Cr": {"Vzz_1e21_V_per_m2": 1.13, "asymmetry": 0.5, "isotope": "53Cr", "quadrupole_coupling_size_MHz": 4.1, "highest_NQR_line_MHz": 2.14}, "Te1": {"Vzz_1e21_V_per_m2": 15.3, "asymmetry": 0.09}, "Te2": {"Vzz_1e21_V_per_m2": 32.5, "asymmetry": 0.94}, "Te3": {"Vzz_1e21_V_per_m2": -46.6, "asymmetry": 0.19}}}, "ground_state": {"method": "r²SCAN+rVV10", "program": "dft", "energy_above_hull_meV_per_atom": 83, "magnetic_order": "antiferromagnetic"}, "notes_on_the_results": {"notes": ["By Löwdin's projections, Al's p orbital along the axis of Vzz holds 0.68 electrons, and the two across it 0.64 each on average. These counts move charge from anions to cations, so they compare only between sites with like neighbours, and to about 0.03 electron. In our tests an imbalance of under 0.2 electron followed the gradient poorly.", "Where the asymmetry is near 1, Vzz's sign and axis say little.", "The remaining notes are on the crystal's structure and ground state.", "The ground state's band edges weren't searched for again with spin–orbit coupling, so its gap with that may be too wide.", "Calculated moments can open a gap as narrow as this crystal's in one that is really a metal, as r²SCAN's do in TaSe₂, though a real gap may also be wider."]}, "run_times": {"this_property": ["r²SCAN+rVV10 single point with electric field gradients (40 atoms, 32 k-points, spin-polarised): 97 s on 16 vCPUs (AMD EPYC).", "r²SCAN+rVV10 single point (40 atoms, 32 k-points, spin-polarised): 2.3 min on 16 vCPUs (AMD EPYC).", "Together these used 63 vCPU-minutes."]}}